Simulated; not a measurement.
{"formula": "BN", "space_group": "F-43m", "property": "relaxed structure and ground state", "method": {"name": "optB88-vdW", "program": "VASP 6.6.1", "in_general": "The crystal is relaxed with density functional theory in VASP, a plane-wave PAW code, using optB88-vdW, a nonlocal van der Waals functional, with spin. DFT starts from a learned potential's guess (PET-MAD or PET-OMat) where that lies near the starting structure, and from the starting structure too where the guess goes far. A few collinear magnetic orders are tried wherever a moment survives, and the relaxation keeps the starting symmetry unless such an order lowers it. All this is at 0 K, for perfectly ordered crystals, without zero-point energy, spin–orbit coupling or a Hubbard U. VASP gives the energies, forces and stresses, and our own optimiser moves the atoms and the cell, with the stress corrected for the finite cutoff."}, "structure": {"cell": {"a": 3.626}, "sites": [["B", "4a", 0, 0, 0], ["N", "4c", 0.25, 0.25, 0.25]], "relaxed_in": "optB88-vdW", "starting_structure": "a measured one from the Crystallography Open Database", "before_relaxation": {"space_group": "F-43m", "cell": {"a": 3.615}, "sites": [["B", "4a", 0, 0, 0], ["N", "4c", 0.25, 0.25, 0.25]]}}, "values": {"volume_Å3_per_atom": 5.96, "density_g_per_cm3": 3.46, "formation_energy_eV_per_atom": -1.353, "band_gap_eV": 4.69, "least_direct_gap_eV": 8.85, "magnetic_order": "none"}, "measured": ["Measured at an unlisted temperature: a = 3.615 Å (Wyckoff, Crystal Structures, volume 1, 1963; COD 9008834). That crystal was made under high pressure. The relaxed volume is 0.9% larger."], "notes_on_the_results": {"notes": ["Relaxed BN: space group F-43m, 2 atoms in the primitive cell, 5.96 Å³ per atom, 3.46 g/cm³", "Neighbours: B has 4 N at 1.57 Å. N has 4 B at 1.57 Å.", "Formation energy: −1.353 eV per atom, from α-rhombohedral B (space group R-3m) and N₂ molecules.", "Magnetism: no moments survive from a start with parallel spins.", "Band gap (optB88-vdW): 4.69 eV, indirect, from Γ to X. The least direct gap is 8.85 eV, at Γ."]}, "run_times": {"this_calculation": ["VASP, optB88-vdW single point, 2 runs (2 atoms): 7 s (7×7×7 k-mesh, spin-polarised, light settings) and 8 s (12×12×12 k-mesh) on 16 vCPUs (AMD EPYC).", "The learned potential PET-OMat, finite-difference Hessian to precondition DFT's relaxation (2 atoms): 9 s on 4 vCPUs (AMD EPYC).", "VASP, optB88-vdW relaxation (2 atoms, 7×7×7 k-mesh, 3 steps): 12 s on 16 vCPUs (AMD EPYC).", "VASP, optB88-vdW single point with band energies (2 atoms, 9×9×9 k-mesh, bands at 150 k-points): 13 s on 16 vCPUs (Intel Xeon).", "Together these used 11 vCPU-minutes."]}}